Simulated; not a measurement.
{"step": "H2O* + O* → 2 OH*", "face": "Ir(211)", "about": "Part of a network of reactions for the thermal atomic layer deposition of Ir on itself. The slab was cut from the crystal at rev-vdW-DF2's lattice (a = 3.859 Å), and is 8.5 Å thick, with its lowest 50% of atoms held. It has (111) terraces three atoms wide, between (100) steps. In rev-vdW-DF2's tests of this slab with Cl, CO and an adatom, a finer k-mesh than the energies' moved an energy of adsorption by up to 0.008 eV (0.4%), a wider cell (where the site was the same) by 0.009 eV (0.5%), and more held layers by 0.02 eV (1.2%), where the percentages are of those energies' mean size.", "method": "Plane-wave PAW DFT in our DFT code. rev-vdW-DF2 made the structures and vibrations, from starts that learned potentials proposed, and r²SCAN+rVV10, optB88-vdW and RPBE are single points on those structures. optB88-vdW is close kin to rev-vdW-DF2, so their agreement shows little, and RPBE has no dispersion, so it binds large fragments too weakly. A star marks what is adsorbed. Each fragment is alone in its cell on a clean face, where a film that grows is crowded and rough. Energies are electronic, with no zero-point energy unless they say so. The slab is Ir72, with its lowest 36 atoms held, in a cell of 1.09 nm² by 25 Å, with a dipole correction. Its k-mesh is 2×2 shifted for structures and 3×3 shifted for energies, which are extrapolated from a Gaussian smearing of 0.2 eV. Each energy had a search for lower electronic states. rev-vdW-DF2's also tested for a magnet, and the other methods have spin only where it found one. Wavenumbers are with the slab held still, so by the reduced mass the stretch of a bond to one of its atoms is too low, by up to about half where that atom is much the lighter. Reactants and products are each at their lowest found, and apart, from runs that aren't among those timed here. Atoms count as bonded within 1.22 times the sum of their covalent radii plus 0.1 Å, and hollows of different stacking aren't told apart.", "search": "The learned potential PET-MAD began 18 scans and 40 guesses with the bonds half made, and refined the lowest, which it also tried at 24 other places. Another learned potential climbed from 32 copies of the lowest tops. DFT tried 3 of the lowest paths, and a lower one may exist. Moves between sites and conformers are taken to be faster than the step. One calculator jumped between all these structures, which is the likely cause of any warning on its trajectory's energy.", "known_errors": ["Against 15 barriers of small molecules on Ru, Rh, Ir and NiAl, derived from measurements (three are those of functionals that match molecular beams, one of them RPBE), the mean absolute error was 0.41 eV (46% of the mean size) in rev-vdW-DF2, 0.50 (55%) in r²SCAN+rVV10, 0.35 (39%) in optB88-vdW and 0.16 (18%) in RPBE. On average rev-vdW-DF2 put the 7 from the gas 0.56 eV (77%) too low, the 5 splittings on the surface 0.29 eV (31%) too low and the 3 recombinations 0.28 eV (22%) too high. In rev-vdW-DF2, 29 differences between them of over 0.2 eV (0.87 on average) were 58% off, and 86% had the right sign. So rev-vdW-DF2 missed our pass mark (0.2 eV and 25%, with differences under 50% off and 85% right in sign). RPBE met it. Trends between faces are barely tested. No measured case had a halogen, a precursor or a large ligand, or was on Mo or a silicide.", "A random 162 steps were searched again on PET-MAD alone, about three times as hard and from another seed. In rev-vdW-DF2 its top was over 0.1 eV lower (about 14% of a typical barrier) in 24, and that much higher in 11. Only 10 of the lower ones were converged saddles that lead to the products, and those were at most 0.5 eV lower.", "As a test of the program alone, VASP made r²SCAN+rVV10 single points on the same structures for 1099 steps of smaller fragments without spin. Its barriers differed from our DFT code's by a mean 0.004 eV (0.6% of their mean size), and by at most 0.03."], "outcome": "The top is a saddle that was converged on DFT's forces, with a negative curvature along its mode. DFT relaxations from its two sides gave the structures before and after it. Those could stop at 0.05 eV/Å, so either may be a shelf and no true minimum.", "top_above_the_reactants_eV": {"rev-vdW-DF2": 0.33, "r²SCAN+rVV10": 0.4, "optB88-vdW": 0.33, "RPBE": 0.28, "range": "0.12 eV, 36% of their mean size (0.07 eV without RPBE)"}, "reaction_energy_eV": {"rev-vdW-DF2": -0.44, "r²SCAN+rVV10": -0.52, "optB88-vdW": -0.45, "RPBE": -0.38, "range": "0.14 eV, 31% of their mean size (0.08 eV without RPBE)", "signs": "agree"}, "rates": {"about": "By transition-state theory, at kT/h over the highest in free energy of the top and the two sides, with no tunnelling, diffusion or count of equivalent paths. Where two fragments meet, a constant is per site, and is to be multiplied by both coverages. The adsorbate's atoms vibrate harmonically on a rigid slab, with imaginary modes and those under 50 cm⁻¹ raised to that, which understates the entropy of what is loosely bound.", "°C": [200, 300, 400], "forward": {"rev-vdW-DF2_zero_point_change_to_the_top_eV": -0.1, "rev-vdW-DF2_prefactor_over_the_top_at_300_°C_per_s": "5.3e+11", "log10_rate_constant_per_s": {"rev-vdW-DF2": [9.3, 9.7, 10.0], "r²SCAN+rVV10": [8.5, 9.1, 9.4], "optB88-vdW": [9.2, 9.6, 9.9], "RPBE": [9.8, 10.1, 10.3], "range": [1.3, 1.0, 0.9], "range_without_RPBE": [0.8, 0.6, 0.6]}}, "backward": {"rev-vdW-DF2_zero_point_change_to_the_top_eV": -0.11, "rev-vdW-DF2_prefactor_over_the_top_at_300_°C_per_s": "7.0e+12", "log10_rate_constant_per_s": {"rev-vdW-DF2": [5.8, 7.1, 8.0], "r²SCAN+rVV10": [4.2, 5.7, 6.8], "optB88-vdW": [5.6, 6.9, 7.8], "RPBE": [7.0, 8.0, 8.7], "range": [2.8, 2.3, 1.9], "range_without_RPBE": [1.6, 1.4, 1.2]}}}, "in_rev-vdW-DF2": {"apart": {"H2O*": "O to 1 Ir", "O*": "O to 2 Ir", "OH*": "O to 2 Ir"}, "along_the_path": {"before": {"eV_against_the_top_on_the_structures_mesh": -0.02, "parting_O1–H3_Å": 1.04, "forming_H3–O4_Å": 1.5, "bonded": "O to 1 Ir (×2)"}, "top": {"eV_against_the_top_on_the_structures_mesh": 0.0, "parting_O1–H3_Å": 1.16, "forming_H3–O4_Å": 1.27, "bonded": "O to 1 Ir (×2)"}, "after": {"eV_against_the_top_on_the_structures_mesh": -0.17, "parting_O1–H3_Å": 1.71, "forming_H3–O4_Å": 1.0, "bonded": "O to 1 Ir (×2)"}}, "at_the_top": {"bonds_to_the_slab_Å": {"O1–Ir(s)": [2.08], "O4–Ir(s)": [1.82]}, "own_bonds_Å": {"O1–H2": 0.97, "O1–H3": 1.16}, "bader_charge_e": -0.68, "bader_charges_e": {"O1": -1.05, "H2": 0.57, "H3": 0.61, "O4": -0.82}, "work_function_eV": {"clean": 5.53, "with_it": 5.48}, "d_band_centre_of_the_bonded_atoms_when_clean_eV": -1.9, "largest_move_of_a_slab_atom_Å": 0.11, "wavenumbers_cm-1": "702i 69 132 186 452 486 583 785 850 1209 1520 3647", "structure_Å": "O1 0.00 0.00 2.04; H2 0.22 0.92 2.26; H3 0.94 -0.67 2.09; O4 1.85 -1.52 1.82; Ir(s) -0.57 -0.20 0.06; Ir(s) 1.61 -2.02 0.09"}}, "run_times": ["a search for a fragment's poses with the learned potential PET-MAD (75 atoms): 208 s on 16 vCPUs (AMD EPYC).", "a search for a step's saddles with the learned potential PET-MAD (76 atoms): 785 s on 16 vCPUs (AMD EPYC).", "rev-vdW-DF2 search for a saddle and its ends in our DFT code, with the learned potential PET-MAD choosing the steps (76 atoms): 761 s on 16 vCPUs (AMD EPYC).", "rev-vdW-DF2 relaxation of a slab in our DFT code (72 atoms): 37 s on 16 vCPUs (AMD EPYC).", "rev-vdW-DF2 single point on a slab in our DFT code, with a search for lower electronic states, 3 runs (72 to 76 atoms): 23 to 712 s each on 16 vCPUs (AMD EPYC, Intel Xeon).", "r²SCAN+rVV10 single point on a slab in our DFT code, with a search for lower electronic states, 2 runs (72 to 76 atoms): 120 to 447 s each on 16 vCPUs (AMD EPYC, Intel Xeon).", "optB88-vdW single point on a slab in our DFT code, with a search for lower electronic states, 2 runs (72 to 76 atoms): 48 to 119 s each on 16 vCPUs (AMD EPYC, Intel Xeon).", "RPBE single point on a slab in our DFT code, with a search for lower electronic states, 2 runs (72 to 76 atoms): 37 to 143 s each on 16 vCPUs (AMD EPYC, Intel Xeon).", "searches for saddles and their ends with a learned potential, and not DFT (76 atoms): 25 s on one shared H100.", "rev-vdW-DF2 force constants of an adsorbate by finite differences in our DFT code (76 atoms): 400 s on 16 vCPUs (AMD EPYC)."]}